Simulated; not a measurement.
{"formula": "Cd4TeSeS2", "space_group": "I-42m", "property": "point defect", "of": {"defect": "F on Se's site"}, "method": {"name": "r²SCAN+rVV10 supercell at one k-point, searched from several starting structures in PBEsol, corrected for its size, and set against HSE06's band edges", "program": "VASP 6.6.1, with our DFT code for the band edges and the permittivity, and pydefect 0.10.1 for the correction", "known_error": "Twenty donors' levels were 0.15 eV from measured ones on average, but the seven deeper than 0.1 eV were 0.4 off and the worst 1.4; formation energies were 0.5 eV off for Schottky and Frenkel pairs, nearly all in halides, and a like calculation of neutral oxygen vacancies was 0.8 eV off."}, "notes": ["Charges from +1 to −1 were calculated, in a supercell of 48 atoms whose images lie 11.4 Å apart. There, at one mean-value k-point, away from Γ, VASP relaxed 13 defect structures with PBEsol, and then, with r²SCAN+rVV10, the best at each charge that the defect held. A relaxation stops, often at its first step in the second functional, once it is predicted to gain under 4 meV more in the first or 8 meV in the second, and that gain is counted. One that runs out of steps may have up to 50 meV left. The size correction (after Kumagai and Oba) uses a static permittivity of 9.8.", "Only the nearest neighbours are listed, so longer bonds may be left out.", "The remaining notes are on the crystal's structure and ground state.", "Without spin–orbit coupling, a narrow gap in r²SCAN+rVV10 of a compound of Sb, Te, Hg or Tl can be too wide as well as too narrow.", "With spin–orbit coupling a gap in r²SCAN+rVV10 is usually too narrow, so it needn't be nearer the real one than the gap without."], "values": {"host_band_gap_eV": 1.59, "stable_charges": [1, -1], "transition_levels": [{"charges": "+1/-1", "above_valence_band_eV": 1.29, "below_conduction_band_eV": 0.3}], "formation_energy_with_fermi_level_at_valence_band_top_eV": {"+1": -0.12, "0": 1.27, "-1": 2.46}, "formation_energy_with_fermi_level_in_mid_gap_eV": 0.67, "growth_for_these_energies": {"favours_the_defect": "most", "chemical_potentials_from_elements_at_0_K_eV": {"F": -3.79, "Se": -1.45}, "in_equilibrium_with": ["the phases into which the crystal would decompose, in its place", "elemental Cd", "solid CdSe from the Materials Project", "solid CdF₂ from the Materials Project"]}, "capture_of_a_carrier": {"charge_before": -1, "captures": "hole", "zero_phonon_line_eV": 1.18, "relaxation_energy_eV": 0.48, "mean_phonon_energy_meV": 19, "huang_rhys_factor": 25.1, "classical_barrier_to_nonradiative_capture_eV": 0.26, "emission_peak_if_radiative_eV": 0.7, "emission_width_at_300_K_eV": 0.38}}, "structure": {"cell": {"a": 6.09, "c": 12.104}, "sites": [["Cd", "8i", 0.2392, 0.2392, 0.3644], ["Te", "2a", 0, 0, 0], ["Se", "2b", 0, 0, 0.5], ["S", "4d", 0, 0.5, 0.25]], "relaxed_in": "r²SCAN+rVV10", "starting_structure": "a calculated one from the Alexandria database"}, "ground_state": {"method": "r²SCAN+rVV10", "program": "our DFT code", "energy_above_hull_meV_per_atom": 24, "magnetic_order": "none"}, "notes_on_the_results": {"notes": ["Aligned by the mean electrostatic potential, HSE06's valence-band top lies 0.28 eV below r²SCAN+rVV10's, and its conduction-band bottom 0.23 eV above r²SCAN+rVV10's, whose gap is 1.08 eV with the supercell's settings. These values leave out spin–orbit coupling, which narrows the ground state's gap by 0.14 eV. Unless it is said below, a deep level stays put while those edges move, so its depth changes by that edge's shift.", "The level (+1/−1) takes more than one electron at once (negative U), and there the charge 0 lies 0.11 eV higher.", "At a charge of +1, it has 2 Cd at 2.20 Å, where Se had 4 Cd at 2.63 Å (of which 2 Cd are now 3.45 to 3.68 Å away), and lies 0.7 Å off the site. At a charge of −1, it has 2 Cd at 2.18 Å, where Se had 4 Cd at 2.63 Å (of which 2 Cd are now 3.18 Å away), and lies 1.2 Å off the site, and 2 Cd atoms have moved 0.7 Å towards the defect's site.", "These energies put the crystal 24 meV per atom above its competing phases of other formulas, which is within the functional's error, so it is taken as level with them, which narrows the chemical potentials' range or fixes them.", "At a charge of −1 the defect can capture a hole from the valence-band top, which frees 1.18 eV. The atoms then move, by 5.1 amu^½ Å in mass-weighted distance, and give 0.48 eV to phonons, so the emission peaks at 0.70 eV. Of that relaxation, 0.09 eV is the correction for the cell's size, mostly for the ions' polarisation beyond it. The motion and its forces are only those within the cell. By the forces that set off that motion, the phonons' mean energy is 19 meV, and so the Huang–Rhys factor is 25. That makes the band 0.23 eV wide at half its height in the cold, and 0.38 eV at 300 K. The two states' parabolas cross 0.26 eV up, which is the classical barrier to capture without light. Any error in HSE06's gap passes into these energies. This capture is at the level (0/−1), 1.18 eV above the valence-band top and 0.41 eV below the conduction-band bottom. That isn't among the levels above, since the state at a charge of 0 misses being stable by 0.11 eV where it comes nearest. In that state, with one unpaired electron and 52% of the atoms' spin on two Cd and one S, it has 2 Cd at 2.22 Å, where Se had 4 Cd at 2.63 Å (of which 2 Cd are now 2.95 to 3.01 Å away), and lies 0.8 Å off the site. Stiff modes rule the phonons' mean energy, so the Huang–Rhys factor is a lower bound. In our tests in GaN, this method's emission peaks were 0.15 to 0.9 eV too low.", "F₂ is taken as no richer than at 1000 K and 1 bar, and all else is at 0 K. With the Fermi level less than 0.12 eV above the valence-band top its energy is below zero, so it would form until it had pushed the Fermi level back."]}, "run_times": {"this_property": ["Our DFT code, r²SCAN single point, 2 runs (8 atoms): 6 s (75 k-points) and 24 s (200 k-points) on 4 vCPUs.", "Our DFT code, r²SCAN single point with band energies, 3 runs (8 atoms, 75 k-points): from 10 s (bands at 4 k-points) to 15 s (bands at 3 k-points) on 4 vCPUs (Intel Xeon), summing to 36 s.", "Our DFT code, HSE06 single point (8 atoms, 75 k-points): 44 s on 16 vCPUs (AMD EPYC).", "Our DFT code, r²SCAN DFPT Γ-point phonons, permittivity and Born charges with their ground state (8 atoms, 5×5×5 k-mesh, 8×8×8 k-mesh for the density and further k-points of its own for the field's response): 2.3 min on 16 vCPUs (AMD EPYC).", "pydefect, finite-size charge corrections, 12 runs: 2 to 3 s each on 4 vCPUs (AMD EPYC), summing to 33 s.", "Its runs, timed or not, include those on the perfect crystal, and any on an element, but not those behind its hull of competing phases."]}}